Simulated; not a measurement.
{"formula": "ScNiPtIn", "space_group": "F-43m", "property": "Bader charges", "method": {"name": "r²SCAN, with Bader's analysis of the density", "program": "our DFT code", "known_error": "In our tests on over 100 crystals, our DFT code's and VASP's mean charges of an element differed by 0.01 e in the median, and by about 0.3 e at most, in perchlorates, where our DFT code's match a calculation with all the electrons."}, "notes": ["A Bader charge is not an oxidation state: in a salt it's usually smaller, and in an alloy it also counts how the atoms share the space.", "Our own script averages the atoms' charges, and gives any maximum of the density on a bond between two like atoms of a non-metal or metalloid to those atoms.", "Electrons between the atoms, as in an electride, count as an atom's unless the density has a maximum there.", "The values leave out spin–orbit coupling."], "caution": "The crystal's structure or ground state is in some doubt; see the notes after the results.", "structure": {"cell": {"a": 6.405}, "sites": [["Sc", "4a", 0, 0, 0], ["Ni", "4c", 0.25, 0.25, 0.25], ["Pt", "4d", 0.75, 0.75, 0.75], ["In", "4b", 0.5, 0.5, 0.5]], "relaxed_in": "r²SCAN", "starting_structure": "a calculated one from the Open Quantum Materials Database"}, "values": {"mean_charges_e": {"Sc": 1.62, "Ni": -0.46, "Pt": -1.57, "In": 0.42}, "mean_basin_volumes_Å3": {"Sc": 10.1, "Ni": 15.4, "Pt": 23.5, "In": 16.6}}, "ground_state": {"method": "r²SCAN", "program": "our DFT code", "energy_above_hull_meV_per_atom": 45, "magnetic_order": "antiferromagnetic", "kind_of_order_is_decided_in_this_method": false}, "notes_on_the_results": {"notes": ["The remaining notes are on the crystal's structure and ground state.", "The magnetic order is undecided, since the lowest states are too close to rank with confidence. Only some starts reach its moments, and DFT often gives such a metal moments that the real one lacks, so this one's may not be real."]}, "run_times": {"this_property": ["Our DFT code, r²SCAN single point with Bader charges (8 atoms, 1,728 k-points, spin-polarised): 46 s on 16 vCPUs (AMD EPYC)."]}}